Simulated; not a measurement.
{"material": "amorphous SiO₂/largely crystalline HfO₂ with an oxide layer of 75% Ga and 25% Mo", "family": "dipole layers between amorphous silica and largely crystalline hafnia", "design": {"dopant": "Mo", "codopant": "Ga", "share": 75}, "added_cations_1e14_per_cm2": {"Ga": 5.44, "Mo": 1.81}, "method": "Learned potentials made this structure. NEP89 quenched the two films, and PET-MAD relaxed them, and then, with every mass set to 25 u, melted the middle of the stack at 5000 K, held it at 3200 K for 4.5 ps, cooled it to 1400 K in 9 ps and then to 100 K, and relaxed it. r²SCAN at 500 eV (PAW, Γ point, dipole correction) then relaxed it for up to 12 steps, towards 0.12 eV/Å. Atoms tagged 0 stayed where the potentials put them, and those tagged 2 moved as one body. The undoped stacks' and crystalline oxides' values were calculated beforehand in the DFT code, with the same PAW files. A threshold shift is the vacuum step of a blank, which is the same stack with a layer of HfO₂, less this stack's.", "check_against_measurements": "This method missed its check: for six elements, differences between mean shifts were 0.32 V off, where 0.25 was allowed and predicting no change gives 0.44. That supports a large change's direction, and not its size. The other quantities are unchecked. No measured shift was compared for Ga. No measured shift was compared for Mo.", "limits": "There is no silicon channel, gate metal or fixed charge, and the layer was put at the interface by hand. The potentials have no explicit long-range electrostatics. PET-MAD's energies favour large dipoles more than r²SCAN's do, so it probably exaggerates differences between layers. The slab's free faces can set its gap. The melt's height is fixed by an assumed volume for each oxide, which the added thickness mostly repeats.", "note": "This is one small glass. Its step scatters from glass to glass by 0.6 to 1.2 V, depending on the layer, so only the mean of many is a prediction. A state's shares are as the DFT code divides it among the atoms, and another division would give other shares.", "zero_of_the_shifts": "The blank only adds HfO₂ to HfO₂, which should shift nothing, yet its vacuum step lies 0.26 ± 0.05 V from that of the stack with no layer, for an unknown cause. So the zero of these shifts is unsure by about that much, and those from the blank were mostly more negative than the measured ones.", "threshold_shift_of_all_cells_V": {"mean": 0.204, "standard_error": 0.068, "cells": 126, "mean_from_the_stack_with_no_layer": 0.467}, "r2SCAN": {"vacuum_step_hafnia_less_silica_eV": -1.708, "slab_gap_eV": 2.7, "highest_filled_state_shares": {"O": 0.93, "Si": 0.0, "Hf": 0.0, "Ga": 0.05, "Mo": 0.01}, "lowest_empty_state_shares": {"O": 0.39, "Si": 0.0, "Hf": 0.03, "Ga": 0.01, "Mo": 0.57}, "threshold_shift_V": -0.187, "largest_force_left_eV_per_angstrom": 0.118, "dopants": {"Ga": {"effective_coordination_number": 3.97, "oxygen_bond_angstrom": 1.864, "share_of_its_oxygens_on_Si": 0.62, "share_of_its_oxygens_on_Hf": 0.43}, "Mo": {"effective_coordination_number": 4.54, "oxygen_bond_angstrom": 1.855, "share_of_its_oxygens_on_Si": 0.09, "share_of_its_oxygens_on_Hf": 0.64}}, "Si_O_Si_bridges": 39, "oxygens_on_one_Si": 18, "O_O_bonds": 0}, "structure_from_the_learned_potentials": {"cell_angstrom": [10.5, 10.5, 29.0], "elements": "O O O O Si Si O Si Si Si Si O O Si O O O O Si O O O Si O O O Si Si O Si Si Si Si O O O O Si O O O Si O Si O O O O Si O O O O O O Si Si O Si O O O O O Si O O O O Si O O Hf O O O O O O O O O O O O O O Hf O Hf O Hf O O Hf O O O O O Hf Hf O Hf O O O O O Hf O Hf Hf Hf O Hf O Hf O Hf O O O O O O Hf Hf Hf O Hf O O O Hf Hf Hf O O O O Hf Hf O O O O Ga O O Ga O Mo O Ga Ga O O O O O Ga Ga O O Mo O", "tags": "11100110101111110100100100100100010101110111101110000011010011101010010111211112112221122211221212112121222222211222121212121112221211212112111211111111111111111111111", "positions_angstrom": [[1.948, 2.064, 9.03], [2.511, 5.631, 12.524], [4.331, 3.783, 12.333], [1.158, 9.436, 7.345], [10.282, 9.322, 8.151], [8.416, 6.739, 11.538], [4.955, 1.4, 14.358], [3.871, 9.848, 6.659], [10.228, 2.412, 15.091], [7.702, 5.45, 6.611], [3.098, 0.741, 9.261], [7.989, 10.234, 13.721], [1.368, 3.626, 11.052], [1.857, 6.613, 15.141], [6.01, 9.95, 16.37], [8.672, 2.669, 15.489], [6.388, 6.367, 6.412], [1.613, 8.498, 11.497], [8.786, 3.986, 9.004], [4.925, 8.612, 6.489], [10.387, 4.235, 9.149], [4.45, 1.598, 8.981], [5.206, 7.167, 7.172], [10.004, 9.784, 12.23], [5.641, 7.363, 8.737], [8.546, 9.056, 5.571], [7.708, 8.671, 13.999], [4.771, 2.083, 7.468], [7.656, 3.997, 5.876], [1.406, 3.637, 9.438], [1.164, 9.407, 5.733], [3.706, 4.853, 8.068], [9.131, 0.048, 5.974], [5.05, 4.885, 9.068], [3.899, 6.18, 7.132], [7.175, 3.5, 13.003], [9.299, 10.493, 7.604], [7.635, 2.601, 11.679], [8.923, 1.69, 12.089], [4.169, 8.885, 12.326], [9.624, 7.906, 7.691], [0.082, 8.826, 11.087], [4.858, 6.074, 13.644], [9.297, 0.462, 13.076], [3.224, 10.32, 16.001], [0.422, 7.996, 5.325], [2.894, 0.18, 10.784], [7.221, 6.224, 10.574], [5.69, 6.175, 9.877], [3.931, 3.467, 7.236], [6.352, 2.299, 7.335], [4.395, 0.877, 6.424], [0.125, 0.099, 5.268], [2.744, 9.601, 5.475], [3.052, 1.069, 18.105], [2.762, 9.563, 11.997], [9.46, 7.758, 6.055], [9.651, 7.514, 10.815], [7.792, 2.586, 6.682], [8.871, 6.288, 5.835], [8.115, 3.528, 10.41], [6.29, 1.743, 11.513], [7.809, 7.731, 12.654], [8.246, 1.367, 5.692], [2.227, 9.568, 14.958], [8.867, 2.793, 7.893], [10.26, 0.999, 14.25], [2.251, 5.004, 8.766], [7.91, 5.144, 8.216], [4.109, 5.361, 12.382], [3.472, 9.816, 8.247], [0.073, 9.605, 9.687], [0.788, 4.713, 12.557], [2.761, 7.966, 14.734], [1.405, 9.741, 23.729], [8.232, 6.221, 20.041], [3.081, 6.256, 20.117], [3.39, 5.158, 17.917], [5.473, 6.237, 16.562], [6.648, 6.243, 23.732], [3.281, 8.026, 18.093], [2.925, 5.411, 15.336], [1.72, 7.991, 21.913], [9.463, 9.746, 23.68], [9.459, 6.25, 23.687], [5.593, 1.437, 17.689], [6.245, 8.401, 14.544], [5.5, 0.993, 23.301], [4.25, 4.5, 21.719], [8.092, 6.246, 22.21], [3.59, 3.054, 16.607], [2.122, 9.772, 17.949], [4.25, 0.993, 21.714], [6.976, 4.495, 21.917], [7.064, 6.118, 18.056], [6.974, 0.994, 21.916], [0.319, 6.285, 19.943], [4.206, 6.253, 23.678], [0.881, 4.571, 18.22], [1.032, 6.853, 16.508], [5.504, 4.495, 23.304], [4.392, 1.131, 19.584], [6.974, 7.995, 21.919], [4.407, 4.565, 19.609], [1.723, 0.993, 21.912], [9.502, 0.995, 21.726], [9.462, 2.744, 23.681], [6.649, 9.745, 23.732], [1.72, 4.497, 21.907], [2.838, 9.742, 22.196], [4.207, 9.746, 23.669], [9.536, 1.023, 19.63], [1.601, 2.591, 18.136], [0.257, 0.993, 23.307], [9.501, 4.497, 21.727], [5.5, 7.994, 23.305], [0.635, 0.57, 18.524], [0.258, 4.494, 23.308], [5.61, 6.251, 19.586], [0.255, 7.992, 23.311], [0.253, 2.713, 19.689], [1.404, 6.24, 23.731], [8.676, 9.672, 20.055], [1.405, 2.747, 23.724], [8.067, 5.482, 15.32], [3.043, 2.888, 19.919], [6.999, 2.8, 18.53], [2.84, 6.245, 22.199], [8.09, 9.745, 22.208], [4.207, 2.746, 23.668], [9.773, 4.511, 19.576], [6.648, 2.744, 23.728], [0.954, 9.424, 16.006], [5.662, 10.011, 19.439], [8.092, 2.744, 22.207], [9.479, 7.812, 19.605], [2.839, 2.746, 22.194], [5.616, 2.786, 19.974], [8.328, 2.753, 20.124], [9.502, 7.992, 21.726], [0.622, 8.383, 18.49], [1.776, 6.414, 18.498], [4.661, 8.114, 19.564], [4.249, 7.993, 21.716], [0.636, 6.314, 14.093], [0.297, 3.545, 14.031], [3.133, 9.777, 19.993], [4.419, 1.412, 16.082], [6.52, 8.139, 18.32], [5.69, 3.871, 15.328], [4.792, 7.861, 13.659], [4.672, 6.265, 11.124], [6.928, 9.948, 17.766], [0.675, 2.337, 16.395], [7.512, 3.857, 14.774], [9.279, 6.271, 14.316], [8.283, 4.393, 18.163], [8.535, 9.456, 17.13], [5.739, 4.303, 17.927], [9.018, 8.053, 14.873], [8.946, 7.063, 17.729], [5.329, 2.417, 12.949], [9.986, 8.256, 16.611], [9.269, 5.61, 12.443], [2.193, 10.163, 13.451], [4.446, 4.79, 16.26], [8.029, 1.068, 18.263]]}, "structure_after_r2SCAN": {"cell_angstrom": [10.5, 10.5, 29.0], "elements": "O O O O Si Si O Si Si Si Si O O Si O O O O Si O O O Si O O O Si Si O Si Si Si Si O O O O Si O O O Si O Si O O O O Si O O O O O O Si Si O Si O O O O O Si O O O O Si O O Hf O O O O O O O O O O O O O O Hf O Hf O Hf O O Hf O O O O O Hf Hf O Hf O O O O O Hf O Hf Hf Hf O Hf O Hf O Hf O O O O O O Hf Hf Hf O Hf O O O Hf Hf Hf O O O O Hf Hf O O O O Ga O O Ga O Mo O Ga Ga O O O O O Ga Ga O O Mo O", "tags": "11100110101111110100100100100100010101110111101110000011010011101010010111211112112221122211221212112121222222211222121212121112221211212112111211111111111111111111111", "positions_angstrom": [[1.937, 2.097, 8.997], [2.398, 5.841, 12.396], [4.211, 3.981, 12.235], [1.158, 9.436, 7.345], [10.282, 9.322, 8.151], [8.314, 6.885, 11.5], [4.754, 1.684, 14.254], [3.871, 9.848, 6.659], [10.094, 2.676, 14.972], [7.702, 5.45, 6.611], [3.077, 0.769, 9.21], [7.863, 10.434, 13.616], [1.36, 3.683, 11.056], [1.716, 6.914, 14.984], [5.966, 10.416, 16.091], [8.551, 2.964, 15.388], [6.388, 6.367, 6.412], [1.551, 8.598, 11.528], [8.786, 3.986, 9.004], [4.925, 8.612, 6.489], [10.378, 4.238, 9.166], [4.45, 1.598, 8.981], [5.206, 7.167, 7.172], [9.948, 9.929, 12.215], [5.641, 7.363, 8.737], [8.546, 9.056, 5.571], [7.598, 8.868, 13.875], [4.771, 2.083, 7.468], [7.656, 3.997, 5.876], [1.407, 3.654, 9.44], [1.164, 9.407, 5.733], [3.706, 4.853, 8.068], [9.131, 0.048, 5.974], [5.014, 4.899, 9.111], [3.899, 6.18, 7.132], [7.06, 3.658, 12.901], [9.299, 10.493, 7.604], [7.525, 2.709, 11.62], [8.823, 1.812, 11.996], [4.111, 9.034, 12.306], [9.624, 7.906, 7.691], [0.032, 8.939, 11.098], [4.708, 6.23, 13.628], [9.208, 0.623, 13.012], [3.122, 10.631, 15.875], [0.422, 7.996, 5.325], [2.835, 0.248, 10.718], [7.166, 6.272, 10.557], [5.648, 6.212, 9.879], [3.931, 3.467, 7.236], [6.352, 2.299, 7.335], [4.395, 0.877, 6.424], [0.125, 0.099, 5.268], [2.744, 9.601, 5.475], [2.968, 1.498, 17.88], [2.703, 9.691, 11.95], [9.46, 7.758, 6.055], [9.6, 7.628, 10.823], [7.792, 2.586, 6.682], [8.871, 6.288, 5.835], [8.047, 3.622, 10.378], [6.172, 1.877, 11.438], [7.654, 7.949, 12.518], [8.246, 1.367, 5.692], [2.144, 9.866, 14.831], [8.867, 2.793, 7.893], [10.127, 1.233, 14.186], [2.251, 5.004, 8.766], [7.91, 5.144, 8.216], [3.987, 5.55, 12.316], [3.472, 9.816, 8.247], [0.067, 9.665, 9.675], [0.682, 4.913, 12.414], [2.655, 8.251, 14.627], [1.31, 10.221, 23.495], [8.117, 6.695, 19.811], [2.99, 6.723, 19.891], [3.278, 5.588, 17.701], [5.296, 6.644, 16.32], [6.552, 6.723, 23.498], [3.173, 8.455, 17.884], [2.722, 5.68, 15.177], [1.624, 8.471, 21.678], [9.368, 10.226, 23.446], [9.364, 6.73, 23.453], [5.499, 1.845, 17.497], [6.173, 8.567, 14.497], [5.405, 1.473, 23.067], [4.155, 4.98, 21.485], [7.997, 6.726, 21.976], [3.45, 3.455, 16.447], [2.017, 10.197, 17.777], [4.154, 1.473, 21.48], [6.88, 4.975, 21.682], [6.939, 6.573, 17.779], [6.879, 1.474, 21.682], [0.197, 6.74, 19.72], [4.11, 6.733, 23.443], [0.765, 5.011, 18.002], [0.874, 7.22, 16.324], [5.408, 4.975, 23.07], [4.309, 1.574, 19.363], [6.878, 8.475, 21.685], [4.305, 5.02, 19.374], [1.628, 1.473, 21.678], [9.407, 1.475, 21.492], [9.366, 3.224, 23.447], [6.553, 10.225, 23.498], [1.625, 4.977, 21.673], [2.742, 10.222, 21.962], [4.111, 10.226, 23.435], [9.429, 1.485, 19.402], [1.516, 3.042, 17.952], [0.162, 1.473, 23.073], [9.406, 4.977, 21.493], [5.404, 8.474, 23.071], [0.558, 1.0, 18.384], [0.163, 4.974, 23.074], [5.509, 6.701, 19.327], [0.16, 8.472, 23.076], [0.135, 3.176, 19.467], [1.309, 6.72, 23.496], [8.553, 10.139, 19.823], [1.309, 3.227, 23.489], [7.904, 5.77, 15.192], [2.942, 3.341, 19.69], [6.894, 3.252, 18.306], [2.745, 6.725, 21.965], [7.995, 10.225, 21.974], [4.112, 3.226, 23.434], [9.653, 4.975, 19.34], [6.553, 3.224, 23.494], [0.84, 9.784, 15.826], [5.571, 10.448, 19.213], [7.997, 3.224, 21.973], [9.353, 8.274, 19.377], [2.744, 3.226, 21.96], [5.516, 3.237, 19.754], [8.219, 3.227, 19.892], [9.407, 8.472, 21.492], [0.51, 8.812, 18.283], [1.662, 6.845, 18.298], [4.564, 8.552, 19.329], [4.154, 8.473, 21.482], [0.526, 6.58, 13.919], [0.143, 3.793, 13.892], [3.035, 10.235, 19.769], [4.259, 1.786, 15.975], [6.392, 8.589, 18.038], [5.588, 4.144, 15.196], [4.691, 8.028, 13.664], [4.618, 6.432, 11.093], [6.831, 10.403, 17.518], [0.572, 2.674, 16.246], [7.387, 4.13, 14.641], [9.211, 6.488, 14.257], [8.157, 4.849, 17.937], [8.452, 9.898, 16.917], [5.613, 4.736, 17.701], [8.935, 8.296, 14.713], [8.827, 7.485, 17.506], [5.202, 2.617, 12.828], [9.871, 8.657, 16.406], [9.125, 5.761, 12.42], [2.124, 10.427, 13.322], [4.334, 5.155, 16.028], [7.936, 1.531, 18.03]]}, "run_times": ["melt and quench of 2 cells with the learned potential PET-MAD, 64 runs (167 atoms): 2,276 to 6,122 s each on 4 vCPUs (AMD EPYC, Intel Xeon).", "r²SCAN relaxation, 128 runs (167 atoms): 87 to 890 s each on 16 vCPUs (AMD EPYC, Intel Xeon).", "HSE06 single point, 4 runs (167 atoms): 673 to 1,024 s each on 16 vCPUs (AMD EPYC, Intel Xeon)."]}